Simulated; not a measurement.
{"title": "Sb dissolved in W₂C", "series": ["Guests in W₂C, between the sites", "Guests in W₂C, on the C site", "Guests in W₂C, on the W site", "Sb in conducting carbides, between the sites", "Sb in conducting carbides, on a metal's site", "Sb in conducting carbides, on a non-metal's site"], "method": "Plane-wave PAW DFT in our DFT code, in a neutral periodic cell of the ideal crystal, of fixed size, at 0 K, with no zero-point energy or spin–orbit coupling. The learned potentials PET-MAD-S 1.6 and PET-OMat-S 1.0 proposed starting structures, and give none of the values. r²SCAN relaxed them with quicker settings: a 2×2×2 k-mesh, a smearing of 0.2 eV, coarser grids, larger cores for a host's late metals, and plane waves that fade out around 390 eV. r²SCAN's energies are single points at those structures, on a 6×6×6 mesh (interpolated from a coarser one) with that cutoff at 390 eV and a search for lower electronic and magnetic states, and are extrapolated from a smearing of 0.1 eV to none. PBEsol, RPBE and optB86b-vdW gave single points on the coarse mesh, with spin only where r²SCAN has moments and with those structures stretched to each one's own lattice, and take r²SCAN's correction for the mesh.", "definitions": "A solution energy is that of putting one guest atom in the crystal, and is positive where that costs energy. The guest comes from rhombohedral Sb. A removed host atom goes to a reservoir at either of two limits. Each is where the host meets that pure element (body-centred cubic W; diamond) or, if that comes first, where the other element's vacancies cost nothing. Each method has its own limits, which are named as in r²SCAN. These are outer bounds, which ignore antisites, the host's other compounds and any that the guest would form. A relaxation volume is by how much the defect would swell the crystal at a fixed shape (which the bulk modulus also assumes), from the cell's pressure. The strain energy is roughly what that swelling would take off the solution energy, and hasn't been taken off. A route's highest saddle includes the making of any vacancy, and so is its activation energy in equilibrium, along its easiest direction. Routes and sites that aren't listed aren't compared, and may be lower.", "known_errors": "These solution energies haven't been checked against measurements. Interstitials' barriers in compounds haven't been checked against measurements. In compounds, activation energies were on average 51% off the measured ones, and 9 of 10 were too high. That misses our mark for the values. In tests, a final mesh 1.6 times as dense moved 9 solution energies by 0.03 eV on average (0.9% of their size, and 0.06 eV at most). Cells of twice the size moved 15 solution energies by 0.05 eV on average (1.4% of their size, and 0.19 eV at most). VASP in our DFT code's place moved 9 solution energies by 0.01 eV on average (0.3% of their size, and 0.03 eV at most).", "doubts": ["Some of these results are doubtful; see the notes after them."], "host": {"name": "W₂C", "structure": "ε-Fe₂N type, a hexagonal metal with half its octahedral holes filled", "space_group": "P-31m (162)", "r²SCAN lattice constants, Å": [5.226, 5.226, 4.745], "r²SCAN bulk modulus, GPa": 352, "supercell": "108 sites, at least 11.48 Å from their images", "formation energy, eV per atom": {"r²SCAN": -0.03, "PBEsol": -0.08, "RPBE": -0.05, "optB86b-vdW": -0.07}, "r²SCAN mean Bader charges, e": {"W": 0.89, "C": -1.78}, "r²SCAN chemical potentials, in eV from the pure elements'": {"W-rich": {"W": 0.0, "C": -0.08}, "C-rich": {"W": -0.04, "C": 0.0}}}, "sites": {"on the W site": {"solution energy, eV": {"against pure W": {"r²SCAN": 4.54, "PBEsol": 4.33, "RPBE": 4.37, "optB86b-vdW": 4.39}, "W-rich": {"r²SCAN": 4.54, "PBEsol": 4.31, "RPBE": 4.34, "optB86b-vdW": 4.37}, "C-rich": {"r²SCAN": 4.5, "PBEsol": 4.2, "RPBE": 4.29, "optB86b-vdW": 4.29}}, "agreement": "r²SCAN, PBEsol, RPBE and optB86b-vdW put its value against pure W from 4.33 to 4.54 eV, a spread of 5% of r²SCAN's value.", "in r²SCAN": {"guest's nearest atoms' distances, Å": {"C": [2.26, 2.31, 2.31], "W": [2.84, 2.85, 2.85]}, "guest's Bader charge, e": 0.58, "guest's Bader volume, Å³": 16.5, "guest's moment, μB": 0.0, "relaxation volume, Å³": 6.1, "those distances in the perfect crystal, Å": {"C": [2.1, 2.12, 2.12]}, "guest's distance from the site, Å": 0.16, "largest move of a host atom, Å": 0.23, "strain energy of the fixed cell, eV": 0.03, "atoms around the guest (x y z from it, Å)": "C -0.97 -1.68 1.16; C 1.83 0.01 -1.41; C -0.91 1.59 -1.41; W 0.88 1.52 2.23; W 0.85 -1.58 2.22; W -1.79 -0.05 2.22; W 2.64 1.49 -0.17; W -0.03 3.03 -0.17; W 0.90 -1.47 -2.56; W -1.73 0.04 -2.56; W -0.02 -3.09 -0.10; W -2.67 -1.56 -0.10; W 0.89 1.54 -2.56; W -2.68 1.58 -0.21; W 2.71 -1.53 -0.21"}}, "on the C site": {"solution energy, eV": {"against pure C": {"r²SCAN": 7.43, "PBEsol": 7.47, "RPBE": 7.4, "optB86b-vdW": 7.31}, "W-rich": {"r²SCAN": 7.34, "PBEsol": 7.26, "RPBE": 7.29, "optB86b-vdW": 7.16}, "C-rich": {"r²SCAN": 7.43, "PBEsol": 7.47, "RPBE": 7.4, "optB86b-vdW": 7.31}}, "agreement": "r²SCAN, PBEsol, RPBE and optB86b-vdW put its value against pure C from 7.31 to 7.47 eV, a spread of 2% of r²SCAN's value.", "in r²SCAN": {"guest's nearest atoms' distances, Å": {"W": [2.44, 2.44, 2.44, 2.94, 2.94, 2.94, 2.98, 2.98, 2.98]}, "guest's Bader charge, e": -0.21, "guest's Bader volume, Å³": 17.4, "guest's moment, μB": 0.0, "relaxation volume, Å³": 18.7, "those distances in the perfect crystal, Å": {"W": [2.1, 2.1, 2.1, 2.1, 2.1, 2.1]}, "guest's distance from the site, Å": 1.35, "largest move of a host atom, Å": 0.71, "strain energy of the fixed cell, eV": 0.29, "atoms around the guest (x y z from it, Å)": "W 1.20 -2.08 0.38; W -2.41 0.00 0.38; W 1.20 2.08 0.38; W -0.93 -1.61 -2.28; W -0.93 1.61 -2.28; W 1.85 0.00 -2.28; W -0.83 1.44 2.48; W 1.66 0.00 2.48; W -0.83 -1.44 2.48; C 0.01 3.07 -1.02; C -2.66 -1.52 -1.02; C -2.66 1.52 -1.02; C 2.65 -1.54 -1.02; C 2.65 1.54 -1.02; C 0.01 -3.07 -1.02; C 0.00 0.00 -3.29; W -1.73 -3.00 0.17; W 3.46 0.00 0.17; W -1.73 3.00 0.17", "each Wyckoff site's energy over the lowest, with the quicker settings, eV": [["1a", 0.0], ["2d", 0.34]]}}, "added, as an interstitial": {"solution energy, eV": {"r²SCAN": 8.54, "PBEsol": 8.22, "RPBE": 8.4, "optB86b-vdW": 8.09}, "agreement": "r²SCAN, PBEsol, RPBE and optB86b-vdW put it from 8.09 to 8.54 eV, a spread of 5% of r²SCAN's value.", "in r²SCAN": {"form": "The guest lies off the sites, 2.11 Å from the nearest.", "guest's nearest atoms' distances, Å": {"C": [2.4, 2.4, 3.02, 3.02, 3.02, 3.02, 3.02, 3.02], "W": [2.58, 2.58, 2.58, 2.58, 2.58, 2.58]}, "guest's Bader charge, e": 0.18, "guest's Bader volume, Å³": 15.4, "guest's moment, μB": 0.0, "relaxation volume, Å³": 21.1, "atoms around the guest (x y z from it, Å)": "C 0.00 0.00 -2.40; C 0.00 0.00 2.40; W -1.07 -1.85 -1.45; W -1.07 1.85 -1.45; W 2.13 0.00 -1.45; W -2.13 0.00 1.45; W 1.07 -1.85 1.45; W 1.07 1.85 1.45; C 0.00 -3.02 0.00; C -2.61 -1.51 0.00; C 2.61 -1.51 0.00; C -2.61 1.51 0.00; C 2.61 1.51 0.00; C 0.00 3.02 0.00", "strain energy of the fixed cell, eV": 0.36}}}, "compared": {"W-rich": {"lowest of these sites": {"r²SCAN": "W site", "PBEsol": "W site", "RPBE": "W site", "optB86b-vdW": "W site"}, "each route's highest saddle over the guest on its lowest site, or in a pair with a vacancy where that lies lower, eV": {"as an interstitial": {"r²SCAN": 5.56, "PBEsol": 5.08, "RPBE": 5.43, "optB86b-vdW": 5.09}, "by W vacancies": {"r²SCAN": 3.77, "PBEsol": 3.88, "RPBE": 3.65, "optB86b-vdW": 3.8}}, "such a pair's depth under the lowest site, with its vacancy paid for and with no clusters, eV": {"on W sites": {"r²SCAN": 0.73, "PBEsol": 0.21, "RPBE": 0.58, "optB86b-vdW": 0.43}}, "lowest of these routes": {"r²SCAN": "by W vacancies", "PBEsol": "by W vacancies", "RPBE": "by W vacancies", "optB86b-vdW": "by W vacancies"}}, "C-rich": {"lowest of these sites": {"r²SCAN": "W site", "PBEsol": "W site", "RPBE": "W site", "optB86b-vdW": "W site"}, "each route's highest saddle over the guest on its lowest site, or in a pair with a vacancy where that lies lower, eV": {"as an interstitial": {"r²SCAN": 5.64, "PBEsol": 5.29, "RPBE": 5.54, "optB86b-vdW": 5.24}, "by W vacancies": {"r²SCAN": 3.77, "PBEsol": 3.88, "RPBE": 3.65, "optB86b-vdW": 3.8}}, "such a pair's depth under the lowest site, with its vacancy paid for and with no clusters, eV": {"on W sites": {"r²SCAN": 0.78, "PBEsol": 0.32, "RPBE": 0.63, "optB86b-vdW": 0.51}}, "lowest of these routes": {"r²SCAN": "by W vacancies", "PBEsol": "by W vacancies", "RPBE": "by W vacancies", "optB86b-vdW": "by W vacancies"}}}, "notes_on_the_results": {"doubts": ["With the quicker settings r²SCAN also found a structure 0.29 eV under the lowest interstitial, in which the defect has come apart or disordered the host. It isn't counted.", "The route as an interstitial has doubts, which its own record lists.", "The route by W vacancies has doubts, which its own record lists."]}, "run_times": ["r²SCAN relaxation of the perfect supercell, in our DFT code (108 atoms): 67 s on 16 vCPUs (AMD EPYC).", "r²SCAN single points at the full cutoff, on the fine mesh with a search for lower electronic states, and on the coarse mesh, in our DFT code (108 atoms): 390 s on 32 vCPUs (AMD EPYC).", "single points in PBEsol, RPBE, optB86b-vdW, in our DFT code (108 atoms): 149 s on 8 vCPUs (AMD EPYC).", "relaxations of a reference crystal or molecule in each functional, in our DFT code, 8 runs (1 to 9 atoms): 4 to 70 s each on 8 vCPUs (AMD EPYC).", "a search for single sites' forms with the learned potential PET-OMat-S 1.0, which only proposes structures, 2 runs (108 atoms): 59 to 158 s each on 4 vCPUs (AMD EPYC).", "r²SCAN relaxations of one site, in our DFT code, 2 runs (108 atoms): 105 to 352 s each on 8 vCPUs (AMD EPYC 9755).", "r²SCAN single points at the full cutoff, on the fine mesh with a search for lower electronic states, and on the coarse mesh, in our DFT code, 5 runs (108 to 109 atoms): 28 to 32 s each on one H100.", "single points in PBEsol, RPBE, optB86b-vdW, in our DFT code, 3 runs (108 to 109 atoms): 12 to 17 s each on one H100.", "a search for forms and paths with the learned potential PET-OMat-S 1.0, which only proposes structures, 2 runs (109 atoms): 1,238 to 1,987 s each on 8 vCPUs (AMD EPYC, Intel Xeon).", "a stretch of the search for the lowest path, which is many r²SCAN relaxations and elastic bands, in our DFT code (109 atoms): 349 s on one H100."]}